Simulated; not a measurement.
{"formula": "Sc3GaO6", "space_group": "Cmc2_1", "property": "Seebeck coefficient against doping and temperature", "of": {"carriers": "electrons"}, "method": {"name": "Boltzmann equation at a constant relaxation time, on HSE06's bands with spin–orbit coupling, as our own script fitted them to its levels and r²SCAN's", "program": "The DFT code and BoltzTraP2 26.3.1", "known_error": "In our only tests with gaps over 1 eV in r²SCAN, on three oxides and TiCoSb, whose gaps reach 2.2 eV, it fell short of all 14 measured coefficients, typically by a third."}, "notes": ["BoltzTraP2 interpolated the bands from 261 k-points that symmetry leaves distinct, and misses further points near the edges by about 2 meV.", "Each mass is that of one parabolic band with as many electrons and the same conductivity or Seebeck coefficient.", "The values without an axis are for grains of all orientations side by side.", "While one sign of carrier conducts, the coefficient depends on how the relaxation time changes with energy, and not on its length. The second set of values has scattering in proportion to the density of states, which in doped crystals missed measurements by more, nearly always falling short, and sometimes had the wrong sign.", "Doping only moves the Fermi level in the static crystal's bands, which is crude at 10²¹ per cm³. Phonon drag and polarons are left out, and whether the crystal can be so doped or so heated isn't calculated.", "The remaining notes are on the crystal's structure and ground state.", "The gap in r²SCAN is typically 20 to 30% too narrow, by our tests."], "caution": "Some of these results are doubtful; see the notes after them.", "structure": {"cell": {"a": 8.285, "b": 10.42, "c": 5.117}, "sites": [["Sc", "4a", 0, 0.0995, 0], ["Sc", "8b", 0.1929, 0.3967, 0.0573], ["Ga", "4a", 0, 0.3038, 0.5798], ["O", "4a", 0, 0.2844, 0.227], ["O", "4a", 0, 0.4625, 0.7453], ["O", "8b", 0.1617, 0.0236, 0.2779], ["O", "8b", 0.1639, 0.2288, 0.7737]], "relaxed_in": "r²SCAN", "starting_structure": "a calculated one from the Alexandria database"}, "values": {"net_doping_per_cm3": [1e+18, 1e+19, 1e+20, 1e+21], "seebeck_coefficient_microvolt_per_K": {"300 K": [-769, -571, -374, -183], "600 K": [-831, -632, -434, -236], "900 K": [-859, -660, -462, -263]}, "seebeck_coefficient_with_scattering_by_density_of_states_microvolt_per_K": {"300 K": [-691, -493, -300, -137], "600 K": [-817, -618, -421, -235], "900 K": [-871, -672, -474, -280]}, "seebeck_coefficient_by_axis_microvolt_per_K": {"a": {"300 K": [-782, -584, -387, -202], "600 K": [-856, -658, -459, -262], "900 K": [-884, -686, -487, -288]}, "b": {"300 K": [-757, -559, -361, -166], "600 K": [-808, -610, -412, -212], "900 K": [-832, -633, -435, -235]}, "c": {"300 K": [-768, -570, -372, -180], "600 K": [-823, -624, -426, -227], "900 K": [-849, -651, -452, -253]}}, "conductivity_over_relaxation_time_1e18_per_ohm_m_s": {"300 K": [0.0082, 0.082, 0.82, 7.6], "600 K": [0.0062, 0.062, 0.61, 5.9], "900 K": [0.0052, 0.052, 0.52, 5.0]}, "conductivity_over_relaxation_time_by_axis_1e18_per_ohm_m_s": {"a": {"300 K": [0.0071, 0.071, 0.7, 6.6], "600 K": [0.0062, 0.062, 0.62, 6.1], "900 K": [0.0059, 0.059, 0.59, 5.8]}, "b": {"300 K": [0.0065, 0.065, 0.65, 5.8], "600 K": [0.0042, 0.042, 0.42, 3.9], "900 K": [0.0032, 0.032, 0.31, 3.0]}, "c": {"300 K": [0.011, 0.11, 1.1, 10], "600 K": [0.008, 0.08, 0.8, 7.6], "900 K": [0.0065, 0.065, 0.64, 6.2]}}, "fermi_level_above_the_conduction_band_bottom_eV": {"300 K": [-0.16, -0.1, -0.04, 0.02], "600 K": [-0.39, -0.27, -0.15, -0.02], "900 K": [-0.63, -0.45, -0.27, -0.08]}, "conductivity_mass_in_electron_masses": {"300 K": [3.4, 3.4, 3.4, 3.7], "600 K": [4.6, 4.6, 4.6, 4.8], "900 K": [5.5, 5.5, 5.5, 5.7]}, "seebeck_mass_in_electron_masses": {"300 K": [8.5, 8.5, 8.5, 8.3], "600 K": [6.8, 6.8, 6.8, 6.5], "900 K": [5.6, 5.6, 5.6, 5.4]}, "highest_power_factor_over_relaxation_time_1e10_W_per_m_K2_s": {"300 K": 25, "600 K": 33, "900 K": 34}, "doping_at_that_power_factor_per_cm3": {"300 K": 1e+21, "600 K": 1e+21, "900 K": 1e+21}, "seebeck_coefficient_at_that_power_factor_microvolt_per_K": {"300 K": -183, "600 K": -236, "900 K": -263}, "gap_of_these_bands_eV": 5.83}, "ground_state": {"method": "r²SCAN", "program": "dft", "energy_above_hull_meV_per_atom": 61, "magnetic_order": "none"}, "notes_on_the_results": {"notes": ["The bands are r²SCAN's, corrected by a fit to HSE06's own levels at 50 k-points. Near the edges the fit misses a point that is left out of it by about 14 meV, on average.", "The bands have a gap of 5.83 eV, against a gap of 4.56 eV in r²SCAN with spin–orbit coupling.", "Within 0.3 eV of their bottom, the conduction bands have minima at a point near k = (0, 0, 0.42) (2 valleys), at the zone-boundary point k = (0, 0, 0.5) (one valley, in one spin–orbit branch, 0.02 eV higher), at Γ (one valley, 0.02 eV higher), at Γ (one valley, 0.07 eV higher) and further off at other points. Here k is in the reciprocal axes of the conventional cell. Near the conduction band's bottom the fit misses one of HSE06's own levels by 50 meV, so a valley there may be only the fit's, and the electrons' masses and coefficients may be well off. Valleys with a barrier of under 15 meV between them count as one. Where the coupling parts the spins, a valley that is named for a point may lie beside it.", "The highest power factor is sought among the dopings of 10¹⁷ to 10²¹ per cm³ that give the coefficient the carriers' own sign, and leave the Fermi level within 0.5 eV of the gap. At 300, 600 and 900 K it is still rising at one of those limits.", "The remaining notes are on the crystal's structure and ground state.", "Another structure of this formula, one from Alexandria in space group R-3, lies 50 meV per atom below the crystal."]}, "run_times": {"this_property": ["r²SCAN+SOC single point with band energies, 8 runs (20 atoms, 48 k-points): from 13 s (bands at 8 k-points) to 43 s (bands at 60 k-points) on 16 vCPUs (AMD EPYC), summing to 4.0 min.", "Gaussian-process model of a hybrid's correction to the bands, 4 runs: 2 to 4 s each on 4 vCPUs (AMD EPYC), summing to 11 s.", "HSE06+SOC single point with band energies, 3 runs (20 atoms, 16 k-points, light settings): from 3.4 min (bands at 12 k-points) to 5.2 min (bands at 18 k-points) on 16 vCPUs (AMD EPYC), summing to 12 min.", "BoltzTraP2, band interpolation and Boltzmann transport (20 atoms, 42 bands, 261 irreducible k-points): 11 s on 4 vCPUs (AMD EPYC).", "BoltzTraP2, band interpolation and search for valleys (20 atoms, 42 bands, 261 irreducible k-points): 4 s on 4 vCPUs (AMD EPYC).", "Together these used 4.3 vCPU-hours."]}}